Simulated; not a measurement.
{"formula": "Sc4In3Ga", "space_group": "P4/mmm", "property": "optical response and colour of a metal", "method": {"name": "r²SCAN", "program": "dft", "known_error": "In our tests on 21 metals, its reflectance near 633 nm missed the measured one by 4 percentage points in the median, but by 19 to 28 in copper, TiN and AuAl₂, and in an earlier test by 38 in VN."}, "notes": ["The spectrum is that of independent particles, without local fields or spin–orbit coupling. The free electrons' damping isn't calculated, but taken as 0.1 eV. The transitions between bands are smeared by 0.1 eV, and their lifetimes, which would smooth peaks and dips, are left out.", "A reflectance is a flat surface's at normal incidence, and the colour is that of its mirror reflection in daylight. They and ε are means over polarisations. The film is free-standing and has that mean ε, and the sunlight is AM1.5G. The sphere is far smaller than the wavelength, and a value for a range is a mean over photon energy. The dip is the lowest clear local minimum from 390 to 750 nm, and its place is only rough.", "These are the figures of the magnetic order that is given, and can change much with that order. The plasma energy and colour can be far off if the moments are false.", "The lowest plasmon is taken as the first energy at which ε₁ rises through zero with an ε₂ under 2, or under 5 if that zero is sharp. The strongest peak of energy loss can lie far higher. Over 8 eV ε₁ often grazes zero, so the plasmon can be many eV wide, and another zero could have counted. Its energy hasn't been tested against measurement.", "The remaining notes are on the crystal's structure and ground state.", "r²SCAN can give a metal moments that are too large, or that the real one lacks, and can choose the wrong order."], "caution": "The crystal's structure or ground state is in some doubt; see the notes after the results.", "structure": {"cell": {"a": 3.169, "c": 17.018}, "sites": [["Sc", "2g", 0, 0, 0.1297], ["Sc", "2g", 0, 0, 0.389], ["In", "1c", 0.5, 0.5, 0], ["In", "2h", 0.5, 0.5, 0.2582], ["Ga", "1d", 0.5, 0.5, 0.5]], "relaxed_in": "r²SCAN", "starting_structure": "a calculated one from the Alexandria database"}, "values": {"unscreened_plasma_energy_of_free_electrons_eV": 3.64, "least_unscreened_plasma_energy_over_polarisations_eV": 3.21, "polarisation_of_plasmon_and_onset": "across c", "lowest_plasmon_eV": 13.27, "interband_onset_eV": null, "reflectance_percent": {"450 nm": 51, "550 nm": 48, "633 nm": 48, "650 nm": 47}, "permittivity_at_633_nm": {"ε1": 4.8, "ε2": 17}, "dip_in_reflectance": {"wavelength_nm": 690, "reflectance_percent": 46}, "interband_ε2": {"0.5 eV": 44, "0.75 eV": 34, "1 eV": 25, "1.25 eV": 17, "1.5 eV": 17, "2 eV": 17, "3 eV": 15, "5 eV": 11}, "colour_CIELAB": {"L*": 75, "a*": 0, "b*": -2, "C*": 3}, "sunlight_absorbed_by_an_opaque_piece_percent": 47, "daylight_through_a_10_nm_film_percent": 25, "width_of_hyperbolic_range_eV": 0.0, "absorption_of_a_small_sphere_in_water_um2_per_um3": {"400 to 700 nm": 14, "700 to 1350 nm": 7.2}, "mean_interband_ε2_from_800_to_2500_nm": 26}, "ground_state": {"method": "r²SCAN", "program": "dft", "energy_above_hull_meV_per_atom": 16, "magnetic_order": "antiferromagnetic", "kind_of_order_is_decided_in_this_method": false}, "notes_on_the_results": {"notes": ["The free electrons' plasma energy is 3.64 eV (3.8 across c and 3.2 along c). The plasmon is given for light polarised across c, where the crystal conducts best. That polarisation's ε₁ first rises through zero at 1.38 eV, but with an ε₂ of 18 that is too damped to count as a plasmon. The lowest zero that is sharp, or has little loss, is the plasmon at 13.27 eV.", "Up to 8 eV, the mean ε₂ of the transitions between bands has a local peak of 13 at 4.7 eV. For light polarised across c, the ε₂ of the transitions between bands is already over 1 at 0.3 eV, the lowest energy that is looked at, so no onset is given. A clear window, in which it stays under 1 just above the plasmon, is looked for only where the plasmon lies under 5 eV.", "At 633 nm, depending on the polarisation, it reflects 49% across c and 46% along c, a contrast of 3 points.", "The absorption of a small sphere of it in water has no strong, clear peak between 0.5 and 5 eV, but rises to 44 μm² per μm³ by 5 eV. The sphere's plasmon needs ε₁ near −3.5 and a small ε₂.", "From 4.40 eV to 5.46 eV, ε₁ is negative for one polarisation and positive for another, and that is the widest of several such stretches. But to count as hyperbolic it has to be larger in size than ε₂ in both, and no such range is 0.05 eV wide. Within that stretch it comes nearest at 4.72 eV, where ε is −3.6 + 15i across c and 2.2 + 9.3i along c.", "The remaining notes are on the crystal's structure and ground state.", "The magnetic order is undecided, since the lowest states are too close to rank with confidence."]}, "run_times": {"this_property": ["r²SCAN single point with independent-particle optics (8 atoms, 512 k-points, 128-point k-mesh for the optics, 119 bands, k·p interpolation between the k-points, spin-polarised): 2.7 min on 4 vCPUs (AMD EPYC)."]}}